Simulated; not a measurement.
{"formula": "C16H14O6", "space_group": "Pba2", "property": "orbital make-up of the electronic states", "method": {"name": "r²SCAN+rVV10, with Löwdin's projections of the states", "program": "our DFT code", "known_error": "In our tests on 61 crystals, our DFT code and VASP agreed within 0.05 eV on a centre and 1 point on a share nine times in ten, but another choice of orbitals often changes a share by 10 to 60% of itself, and typically moves a centre by 0.1 eV, or by 0.3 for an early metal's d and 0.7 for a metal's p."}, "notes": ["Our DFT code projects the states on free atoms' orbitals, made orthogonal by Löwdin's method, and our own script averages over energy, so counts and shares are approximate.", "A shell's centre is the mean energy of the middle 80% of its filled states, over all its element's atoms, and its marks are the means around their 10% and 90% points. Its count includes its share of the bonds, so a formally empty shell has one too.", "Energies are from the valence-band top, and states are counted down to −12 eV. A shell may have gaps between its marks, so its centre is a mean and needn't be a level. Weight in a distant band can pull a mark far out, and the centre too.", "The shares of the highest filled and the lowest empty state are means over any states that are degenerate with them. Those within 0.3 eV can differ, since a flatter band nearby can outweigh that state.", "The rest of the states lies in shells that aren't named, such as most elements' outer s, or in no orbital, as between the atoms.", "The remaining notes are on the crystal's structure and ground state.", "In a crystal of molecules, the gap in r²SCAN+rVV10 was typically 35 to 45% narrower than by G₀W₀ in our tests."], "caution": "Some of these results are doubtful; see the notes after them.", "values": {"filled_shells": {"C 2p": {"electrons_per_atom": 2.6, "centre_eV": -5.44, "lower_mark_eV": -9.8, "upper_mark_eV": -1.2}, "H 1s": {"electrons_per_atom": 0.6, "centre_eV": -6.1, "lower_mark_eV": -10.2, "upper_mark_eV": -2.6}, "O 2p": {"electrons_per_atom": 4.5, "centre_eV": -4.62, "lower_mark_eV": -8.8, "upper_mark_eV": -0.9}}, "shares_within_0.3_eV_of_the_valence_band_top_percent": {"C 2p": 63, "O 2p": 34, "H 1s": 1, "the rest": 2}, "shares_within_0.3_eV_of_the_conduction_band_bottom_percent": {"C 2p": 73, "O 2p": 23, "the rest": 4}, "shares_of_the_highest_filled_state_percent": {"C 2p": 55, "O 2p": 42, "H 1s": 1, "the rest": 2}, "shares_of_the_lowest_empty_state_percent": {"C 2p": 73, "O 2p": 21, "H 1s": 1, "the rest": 5}}, "structure": {"cell": {"a": 12.258, "b": 13.88, "c": 3.723}, "sites": [["C", "4c", 0.06, 0.0039, 0], ["C", "4c", 0.0892, 0.3515, 0.1319], ["C", "4c", 0.1101, 0.0852, 0.8599], ["C", "4c", 0.1259, 0.9269, 0.114], ["C", "4c", 0.2108, 0.5131, 0.9265], ["C", "4c", 0.2229, 0.0908, 0.8218], ["C", "4c", 0.2356, 0.6769, 0.656], ["C", "4c", 0.2412, 0.9323, 0.0722], ["H", "4c", 0.0496, 0.4097, 0.2813], ["H", "4c", 0.0603, 0.2824, 0.2317], ["H", "4c", 0.06, 0.1442, 0.765], ["H", "4c", 0.0689, 0.3579, 0.8475], ["H", "4c", 0.1251, 0.7982, 0.3535], ["H", "4c", 0.1233, 0.5187, 0.8912], ["H", "4c", 0.2014, 0.2309, 0.5944], ["O", "4c", 0.0776, 0.8505, 0.2577], ["O", "4c", 0.1398, 0.6939, 0.5776], ["O", "4c", 0.2044, 0.3527, 0.1855]], "relaxed_in": "r²SCAN+rVV10", "starting_structure": "a measured one from the Crystallography Open Database"}, "ground_state": {"method": "r²SCAN+rVV10", "program": "our DFT code", "energy_above_hull_meV_per_atom": 246, "magnetic_order": "none"}, "notes_on_the_results": {"notes": ["What a shell has below the lowest energy that is counted, as in the 2s bands of N, O and F, is left out, so its count can be short. That limit may run through a band here, so the marks and centres of H 1s may depend on it.", "The remaining notes are on the crystal's structure and ground state.", "Its volume ends 6% smaller than in the measured structure from which it began. The calculation leaves out thermal and zero-point expansion."]}, "run_times": {"this_property": ["Our DFT code, r²SCAN+rVV10 single point with density of states (72 atoms, 63 k-points, 300-point k-mesh for the density of states): 3.0 min on 16 vCPUs (AMD EPYC)."]}}